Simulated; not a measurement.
{"fragment": "Mo((CH3)3CN)2(N(CH3)2)2", "formula": "MoC12H30N4", "face": "Mo(111)", "about": "Part of a network of reactions for the thermal atomic layer deposition of Mo on itself. The slab was cut from the crystal at rev-vdW-DF2's lattice (a = 3.149 Å), and is 9.7 Å thick, with its lowest 50% of atoms held. In rev-vdW-DF2 its surface energy is 8% above that of the lowest face that was tried, (110). In rev-vdW-DF2's tests of this slab with Cl, CO and an adatom, a finer k-mesh than the energies' moved an energy of adsorption by up to 0.03 eV (1.5%), a wider cell (where the site was the same) by 0.010 eV (0.6%), and more held layers by 0.06 eV (3.7%), where the percentages are of those energies' mean size.", "method": "Plane-wave PAW DFT. rev-vdW-DF2 made the structures and vibrations, from starts that learned potentials proposed, and r²SCAN+rVV10, optB88-vdW and RPBE are single points on those structures. optB88-vdW is close kin to rev-vdW-DF2, so their agreement shows little, and RPBE has no dispersion, so it binds large fragments too weakly. A star marks what is adsorbed. Each fragment is alone in its cell on a clean face, where a film that grows is crowded and rough. Energies are electronic, with no zero-point energy unless they say so. The slab is Mo108, with its lowest 54 atoms held, in a cell of 1.55 nm² by 27.5 Å, with a dipole correction. Its k-mesh is 2×2 shifted for structures and 2×2 shifted for energies, which are extrapolated from a Gaussian smearing of 0.2 eV. Each energy had a search for lower electronic states. rev-vdW-DF2's also tested for a magnet, and the other methods have spin only where it found one. Free molecules and solids were relaxed in rev-vdW-DF2 too, in cells and meshes of their own, and each method has one cutoff for them and the slab. Atoms count as bonded within 1.22 times the sum of their covalent radii plus 0.1 Å, and hollows of different stacking aren't told apart. Wavenumbers are with the slab held still, so by the reduced mass the stretch of a bond to one of its atoms is too low, by up to about half where that atom is much the lighter.", "search": "The learned potential PET-MAD relaxed 112 starts, which were made by bringing the free molecule down onto the face, and as that could put its centre on the slab, 72 more that were docked. It then tried 96 changes to the lowest. Another learned potential relaxed 144 more starts. DFT relaxed 4 of the proposed structures.", "known_errors": ["Against 9 binding energies of H, O and small molecules on Ru, Rh and Ir, derived from measurements, the mean absolute error was 0.33 eV (29% of the mean size) in rev-vdW-DF2, 0.49 (43%) in r²SCAN+rVV10, 0.33 (29%) in optB88-vdW and 0.29 (25%) in RPBE. In rev-vdW-DF2, all of them were too strong. RPBE's error is mostly that of NH₃ and two alkanes, which it binds too weakly or not at all. In rev-vdW-DF2, 7 differences between them of over 0.2 eV (0.61 on average) were 25% off, and 100% had the right sign. So rev-vdW-DF2 missed our pass mark (0.2 eV and 25%, with differences under 50% off and 85% right in sign). Trends between faces are barely tested. No measured case had a halogen, a precursor or a large ligand, or was on Mo or a compound.", "In all 26 whole reactions that were checked against tabulated enthalpies (of metal halides, carbonyls and RuO₄), all four methods put the way from the gaseous precursor to the film too far uphill, by a mean 1.6 to 1.9 eV a molecule (47% to 57% of the mean size). Their spread doesn't show this error, and how it's shared among the steps is unknown.", "A random 75 early fragments were searched again, about three times as hard and from another seed. In rev-vdW-DF2 that found a state over 0.1 eV lower (3% of a mean formation energy) in 6 of them, by at most 0.8 eV. The larger ones among them had had about 50 to 65 starts on PET-MAD, where later ones have 112."], "first_starts_that_became_something_else_on_PET-MAD": {"Mo((CH3)3CN)2(N(CH3)2)* + N(CH3)2*": 8, "Mo((CH3)3CN)2* + 2 N(CH3)2*": 2}, "adsorption_energy_eV": {"reaction": "Mo((CH3)3CN)2(N(CH3)2)2(g) → Mo((CH3)3CN)2(N(CH3)2)2*", "rev-vdW-DF2": -4.77, "r²SCAN+rVV10": -5.59, "optB88-vdW": -4.68, "RPBE": -0.34, "range": "5.25 eV, 137% of their mean size (0.91 eV without RPBE)", "signs": "agree"}, "formation_energy_eV": {"reaction": "Mo(solid) + 12 CH4(g) + 4 NH3(g) → Mo((CH3)3CN)2(N(CH3)2)2* + 15 H2(g)", "rev-vdW-DF2": 5.75, "r²SCAN+rVV10": 6.41, "optB88-vdW": 5.44, "RPBE": 12.64, "range": "7.20 eV, 95% of their mean size (0.97 eV without RPBE)", "signs": "agree"}, "desorption": {"about": "Whole, by detailed balance with an ideal gas, assuming that every collision sticks with no barrier, on 15 sites a nm². It may react sooner. The adsorbate's atoms vibrate harmonically on a rigid slab, with imaginary modes and those under 50 cm⁻¹ raised to that, which understates the entropy of what is loosely bound.", "°C": [200, 300, 400], "rev-vdW-DF2_zero_point_change_on_adsorbing_eV": -0.03, "free_energy_of_adsorption_at_10_Pa_eV": {"rev-vdW-DF2": [-2.86, -2.45, -2.04], "r²SCAN+rVV10": [-3.68, -3.27, -2.86], "optB88-vdW": [-2.78, -2.36, -1.95]}, "log10_rate_constant_per_s": {"rev-vdW-DF2": [-26.9, -17.9, -11.7], "r²SCAN+rVV10": [-35.5, -25.1, -17.8], "optB88-vdW": [-25.9, -17.2, -11.1], "range": [9.6, 7.9, 6.7]}, "unbound_at_this_structure_or_too_weakly_bound_for_a_rate_in": ["RPBE"]}, "in_rev-vdW-DF2": {"bonded": "Mo to 7 Mo; N to 2 Mo (×2); C to 1 Mo (×2); H to 1 Mo (×2); N to 1 Mo (×2)", "bonds_to_the_slab_Å": {"Mo1–Mo(s)": [2.7, 2.74, 2.85, 2.97, 3.04, 3.25, 3.29], "N15–Mo(s)": [2.09, 2.17], "C25–Mo(s)": [2.63], "H26–Mo(s)": [2.14], "N29–Mo(s)": [2.11, 2.12], "C30–Mo(s)": [2.46], "H31–Mo(s)": [2.07], "N34–Mo(s)": [2.19], "N43–Mo(s)": [2.16]}, "own_bonds_Å": {"C2–C6": 1.54, "C6–C7": 1.55, "C6–C11": 1.54, "Mo1–N15": 2.21, "C6–N15": 1.5, "C16–C20": 1.55, "C20–C21": 1.54, "C20–C25": 1.54, "Mo1–N29": 2.14, "C20–N29": 1.51, "Mo1–N34": 2.21, "C30–N34": 1.47, "N34–C35": 1.48, "Mo1–N43": 2.42, "C39–N43": 1.48, "N43–C44": 1.48}, "bader_charge_e": -2.03, "bader_charges_e": {"Mo1": 1.03, "C2": 0.02, "C6": 0.34, "C7": -0.04, "C11": -0.0, "N15": -1.19, "C16": 0.01, "C20": 0.34, "C21": -0.02, "C25": -0.06, "N29": -1.16, "C30": 0.22, "N34": -1.08, "C35": 0.32, "C39": 0.24, "N43": -1.09, "C44": 0.28}, "work_function_eV": {"clean": 4.27, "with_it": 3.1}, "d_band_centre_of_the_bonded_atoms_when_clean_eV": -0.16, "largest_move_of_a_slab_atom_Å": 0.25, "wavenumbers_cm-1": "46 77 88 93 107 112 125 133 142 148 157 164 169 180 189 199 202 208 213 220 228 230 246 253 265 267 274 277 284 291 307 316 329 352 363 378 397 423 427 434 485 488 494 501 512 523 526 533 560 755 760 847 863 870 879 880 885 894 918 927 955 970 976 986 992 1009 1011 1053 1057 1077 1078 1100 1103 1115 1129 1167 1170 1171 1174 1177 1188 1279 1320 1325 1327 1334 1354 1354 1362 1383 1393 1394 1398 1400 1407 1410 1414 1418 1419 1425 1430 1436 1436 1439 1447 1459 1462 1464 1466 1508 1537 2512 2632 2729 2749 2795 2837 2847 2860 2865 2898 2910 2916 2937 2939 2947 2948 2951 2955 2956 2974 2991 3005 3014 3020 3024 3037 3039 3067 3080 3104", "poses_and_their_eV_above_it_on_the_structures_mesh": [["Mo to 7 Mo; N to 2 Mo (×2); C to 1 Mo (×2); H to 1 Mo (×2); N to 1 Mo (×2)", 0.0], ["Mo to 7 Mo; C to 1 Mo (×2); H to 1 Mo; N to 2 Mo (×2); N to 1 Mo (×2)", 0.12]], "structure_Å": "Mo1 0.00 0.00 1.28; C2 2.16 -0.77 3.90; H3 2.24 0.31 4.03; H4 1.10 -1.04 3.90; H5 2.64 -1.25 4.76; C6 2.86 -1.19 2.59; C7 3.09 -2.73 2.57; H8 2.40 -3.27 1.91; H9 4.12 -2.99 2.24; H10 3.03 -3.18 3.58; C11 4.26 -0.56 2.61; H12 4.84 -0.84 1.70; H13 4.23 0.54 2.61; H14 4.82 -0.90 3.49; N15 2.09 -0.74 1.39; C16 0.54 2.26 3.98; H17 1.31 2.29 4.77; H18 0.21 1.22 3.87; H19 -0.31 2.85 4.36; C20 1.10 2.83 2.65; C21 2.63 2.92 2.80; H22 3.09 3.27 1.85; H23 3.07 1.95 3.06; H24 2.90 3.63 3.60; C25 0.62 4.27 2.45; H26 1.31 4.78 1.72; H27 -0.45 4.31 2.15; H28 0.71 4.86 3.37; N29 0.76 2.00 1.43; C30 -2.20 2.26 2.33; H31 -2.14 2.82 1.34; H32 -3.23 2.34 2.70; H33 -1.54 2.86 2.97; N34 -1.79 0.85 2.25; C35 -2.27 0.23 3.50; H36 -1.72 -0.68 3.73; H37 -2.10 0.93 4.34; H38 -3.35 0.01 3.46; C39 -2.36 -2.35 2.14; H40 -2.68 -2.32 3.19; H41 -2.64 -3.36 1.75; H42 -2.94 -1.55 1.62; N43 -0.91 -2.13 1.98; C44 -0.29 -2.96 3.04; H45 -0.52 -2.56 4.05; H46 -0.69 -4.00 2.99; H47 0.79 -3.01 2.93; Mo(s) 0.03 -0.11 -1.46; Mo(s) 2.25 -1.43 -0.57; Mo(s) 0.05 2.46 -0.52; Mo(s) -2.20 -1.40 -0.74; Mo(s) -0.02 -2.73 0.12; Mo(s) -2.36 1.13 0.15; Mo(s) 2.24 1.09 0.24; Mo(s) 0.03 5.16 0.05"}, "doubts": ["Some of these results are doubtful; see the notes after them."], "notes_on_the_results": {"doubts": ["In DFT 2 of its 4 starts didn't stay whole, and the lowest of those became Mo((CH3)3CN)2(N(CH3)2)* + N(CH3)2*, so this minimum may be a high and short-lived one, whose energy is no guide to how strongly the face binds it."]}, "run_times": ["a search for a fragment's poses with the learned potential PET-MAD (155 atoms): 8,949 s on 16 vCPUs (Intel Xeon).", "relaxations with a learned potential, and not DFT (155 atoms): 54 s on one shared H100.", "rev-vdW-DF2 relaxation of a slab, 5 runs (108 to 155 atoms): 110 to 2,095 s each on 16 vCPUs (AMD EPYC, Intel Xeon).", "rev-vdW-DF2 single point on a slab, with a search for lower electronic states, 3 runs (108 to 155 atoms): 54 to 908 s each on 16 vCPUs (AMD EPYC).", "r²SCAN+rVV10 single point on a slab, with a search for lower electronic states, 2 runs (108 to 155 atoms): 330 to 411 s each on 16 vCPUs (Intel Xeon).", "optB88-vdW single point on a slab, with a search for lower electronic states, 2 runs (108 to 155 atoms): 64 to 108 s each on 16 vCPUs (AMD EPYC, Intel Xeon).", "RPBE single point on a slab, with a search for lower electronic states, 2 runs (108 to 155 atoms): 51 to 70 s each on 16 vCPUs (AMD EPYC, Intel Xeon).", "rev-vdW-DF2 force constants of an adsorbate by finite differences in the DFT code, 8 runs (155 atoms): 1,252 to 5,880 s each on 16 vCPUs (AMD EPYC, Intel Xeon)."]}